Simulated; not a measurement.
{"material": "Ca₀.₅Pb₀.₅Hf₀.₂₅Ti₀.₇₅O₃/BaGeO₃ on Ca₀.₅Pb₀.₅Hf₀.₂₅Ti₀.₇₅O₃(001)", "family": "junctions of perovskite oxides", "design": {"substrate": "Ca0.5Pb0.5Hf0.25Ti0.75O3", "face": "001", "first": "Ca0.5Pb0.5Hf0.25Ti0.75O3", "second": "BaGeO3"}, "method": "PAW at 520 eV. Each layer is relaxed in r²SCAN as a strained bulk crystal. Its band edges are those of a dielectric-dependent hybrid, which is PBE0 with its share of exact exchange set once to the inverse of the layer's electronic permittivity in r²SCAN. r²SCAN adds the shifts from a finer k-mesh and from spin–orbit coupling. The potentials at the atoms of an r²SCAN superlattice line up the two layers, whose middles are held while the interfaces relax, and the barriers are the mean of its two interfaces'.", "check_against_measurements": {"summary": "The barrier for holes was compared with five measured junctions (Schafranek et al., 2011; Treske et al., 2015; Baniecki et al., 2017; Kim et al., 2019; Hoffmann et al., 2026), which are too few for a verdict. Two of the five are photoemission values that their authors think 0.3 and 0.4 eV too small, and two more junctions were left out since laboratories disagree. Its mean error was 0.58 eV in a value, more than the measured values' mean size of 0.34 eV, and 0.43 eV in a change between two junctions, which beats predicting no change (0.73 eV) only through one of the five. Two barriers calculated as 1.1 eV were measured as 0.16 and 0.30 eV, and one calculated as −0.54 eV as 0.15 eV. HSE06, which hadn't been chosen beforehand, did better on the same five, with 0.37 eV in a value and 0.16 eV in a change. The barrier for electrons did worse than predicting no change, with a mean error of 1.2 eV on six junctions, whose values were derived from valence offsets and gaps, or from tunnelling fits that their authors call underestimates (Kim et al., 2017 and 2019; Cho et al., 2021). Alloys and the gaps are unchecked.", "properties": {"barrier for holes": {"bar": "missed, with too few cases, an error in a change of 0.43 eV, against a bar of 0.35 and 0.73 for predicting no change, and an error in a value of 0.58 eV, against a bar of 0.17", "least_change_taken_as_resolved": "0.75 eV"}}, "failed": {"barrier for electrons": "an error in a change of 0.83 eV, against a bar of 0.13 and 0.27 for predicting no change"}}, "no_result": "A layer has next to no gap in r²SCAN, so it has no permittivity to set the hybrid by.", "run_times": ["r²SCAN relaxation of a strained layer in the DFT code, 4 runs (20 atoms): 18 to 44 s each on 16 vCPUs (AMD EPYC).", "r²SCAN bands and permittivity of a strained layer in the DFT code (20 atoms): 119 s on 16 vCPUs (AMD EPYC).", "r²SCAN bands and permittivity of a strained layer in the DFT code, with no result: 7 s on 16 vCPUs (AMD EPYC).", "r²SCAN relaxation of the superlattice (120 atoms): 303 s on 16 vCPUs (AMD EPYC)."]}